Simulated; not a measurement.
{"material": "amorphous SiO₂/largely crystalline HfO₂ with an oxide layer of 75% Y and 25% Gd", "family": "dipole layers between amorphous silica and largely crystalline hafnia", "design": {"dopant": "Y", "codopant": "Gd", "share": 25}, "added_cations_1e14_per_cm2": {"Gd": 1.81, "Y": 5.44}, "method": "Learned potentials made this structure. NEP89 quenched the two films, and PET-MAD relaxed them, and then, with every mass set to 25 u, melted the middle of the stack at 5000 K, held it at 3200 K for 4.5 ps, cooled it to 1400 K in 9 ps and then to 100 K, and relaxed it. r²SCAN in VASP at 420 eV (PAW, Γ point, dipole correction) then relaxed it for up to 12 steps, towards 0.12 eV/Å. Atoms tagged 0 stayed where the potentials put them, and those tagged 2 moved as one body. A threshold shift is the vacuum step of a blank, which is the same stack with a layer of HfO₂, less this stack's. The learned potential is poor for open 4f shells, so it melted Y in place of Gd, and only the DFT relaxation tells the two apart. There Gd is trivalent, with its 4f electrons held in the core, so their levels are left out of the gap. Our DFT code has no PAW file of Eu, Gd or Yb with 4f in the core, so VASP calculated these cells. The undoped ones are our DFT code's.", "check_against_measurements": "This method missed its check: for six elements, differences between mean shifts were 0.32 V off, where 0.25 was allowed and predicting no change gives 0.44. That supports a large change's direction, and not its size. The other quantities are unchecked. Measured with Gd alone, in other stacks: about −0.35 V from a cap of unknown dose, though +0.11 V without the gate's silicon overlayer (Caraveo-Frescas et al., Applied Physics Letters, 2012). Measured with Y alone, in other stacks: −0.14 V for 0.1 nm of its oxide, and −0.22 V for 0.7 nm (Zheng et al., IEEE Transactions on Electron Devices, 2022).", "limits": "There is no silicon channel, gate metal or fixed charge, and the layer was put at the interface by hand. The potentials have no explicit long-range electrostatics. PET-MAD's energies favour large dipoles more than r²SCAN's do, so it probably exaggerates differences between layers. The slab's free faces can set its gap. The melt's height is fixed by an assumed volume for each oxide, which the added thickness mostly repeats.", "note": "This is one small glass. Its step scatters from glass to glass by 0.6 to 1.2 V, depending on the layer, so only the mean of many is a prediction. A state's shares are of its weight inside VASP's PAW spheres, and another division would give other shares.", "zero_of_the_shifts": "The blank only adds HfO₂ to HfO₂, which should shift nothing, yet its vacuum step lies 0.26 ± 0.05 V from that of the stack with no layer, for an unknown cause. So the zero of these shifts is unsure by about that much, and those from the blank were mostly more negative than the measured ones.", "threshold_shift_of_all_cells_V": {"mean": -0.417, "standard_error": 0.066, "cells": 128, "mean_from_the_stack_with_no_layer": -0.152}, "r2SCAN": {"vacuum_step_hafnia_less_silica_eV": -0.028, "slab_gap_eV": 4.088, "highest_filled_state_shares": {"O": 0.88, "Si": 0.0, "Hf": 0.12, "Y": 0.0, "Gd": 0.0}, "lowest_empty_state_shares": {"O": 0.28, "Si": 0.05, "Hf": 0.32, "Y": 0.24, "Gd": 0.11}, "threshold_shift_V": -0.426, "largest_force_left_eV_per_angstrom": 0.156, "dopants": {"Gd": {"effective_coordination_number": 5.44, "oxygen_bond_angstrom": 2.287, "share_of_its_oxygens_on_Si": 0.5, "share_of_its_oxygens_on_Hf": 0.58}, "Y": {"effective_coordination_number": 5.22, "oxygen_bond_angstrom": 2.257, "share_of_its_oxygens_on_Si": 0.52, "share_of_its_oxygens_on_Hf": 0.52}}, "Si_O_Si_bridges": 40, "oxygens_on_one_Si": 16, "O_O_bonds": 0}, "structure_from_the_learned_potentials": {"cell_angstrom": [10.5, 10.5, 30.0], "elements": "O O Si Si Si O O O Si O O Si O O Si O Si O Si Si O O O O O Si O Si O O O O Si O Si Si O O Si O O O O Si O O O O O O Si O O Si O O O O O O Si O Si O Si Si O O O Si Si O O O O O O O Hf O O Hf O Hf O Hf Hf O Hf O Hf Hf O O Hf O O O Hf O O O O O O Hf O O Hf O O Hf O O Hf O Hf O Hf O Hf Hf Hf O Hf O Hf O O O Hf O O O O O O O O O Hf O O Hf O Y O Y Gd Y Y Gd O O O O O O O O O Y O Y", "tags": "11100011100110011011101000011110000000100010011110101111001111101011100022111121112122111221121122212221122111211111211112212211121212112211111211111111111111111111", "positions_angstrom": [[6.094, 0.323, 11.266], [9.347, 0.705, 10.97], [0.029, 7.552, 12.924], [5.177, 0.056, 7.146], [10.236, 8.836, 7.532], [8.065, 0.122, 8.845], [1.012, 3.835, 11.452], [2.106, 9.244, 9.79], [4.379, 2.104, 13.484], [1.141, 4.42, 7.926], [4.697, 5.555, 5.966], [1.572, 2.427, 11.958], [4.548, 0.488, 13.521], [2.021, 5.082, 5.561], [1.091, 3.98, 6.359], [3.406, 6.884, 14.287], [5.691, 10.102, 12.73], [6.965, 6.523, 7.109], [9.048, 9.996, 9.978], [4.802, 4.056, 9.613], [1.306, 6.548, 9.699], [5.476, 10.496, 8.709], [8.247, 6.698, 9.54], [4.266, 1.364, 6.747], [8.49, 2.088, 7.116], [3.159, 6.142, 6.091], [2.283, 10.496, 5.776], [5.169, 0.873, 10.006], [0.738, 2.166, 16.017], [1.401, 1.25, 10.861], [3.415, 7.25, 10.981], [9.384, 10.019, 6.736], [2.674, 8.983, 6.289], [4.204, 9.258, 6.867], [2.622, 1.268, 6.759], [8.585, 3.684, 6.773], [8.774, 4.814, 7.953], [2.877, 6.382, 7.679], [2.274, 0.346, 9.826], [6.706, 0.15, 6.54], [2.934, 7.616, 5.408], [1.292, 8.655, 7.121], [1.038, 8.193, 11.856], [8.154, 0.487, 7.267], [1.854, 2.555, 6.181], [8.384, 8.871, 10.944], [3.232, 4.5, 9.51], [3.08, 2.438, 12.592], [5.455, 4.578, 11.036], [9.471, 7.399, 7.339], [2.208, 5.86, 14.608], [7.084, 4.106, 6.182], [7.938, 3.71, 12.149], [10.281, 2.162, 14.695], [5.211, 2.46, 9.675], [6.83, 6.883, 11.742], [10.009, 3.853, 5.926], [5.543, 4.683, 8.329], [6.111, 10.497, 16.054], [9.441, 6.66, 11.982], [8.146, 7.278, 11.033], [5.792, 2.541, 12.741], [2.003, 7.806, 10.564], [2.164, 1.002, 8.319], [6.344, 4.081, 12.379], [2.068, 5.464, 8.742], [0.489, 2.16, 13.22], [3.714, 0.533, 10.527], [4.044, 4.379, 17.226], [8.352, 6.4, 7.972], [6.032, 5.204, 6.856], [10.206, 9.215, 9.113], [9.329, 3.376, 22.948], [1.823, 10.236, 22.329], [2.015, 1.828, 20.744], [4.442, 2.601, 15.043], [0.916, 9.607, 16.223], [10.105, 5.268, 20.882], [3.265, 8.636, 22.778], [9.573, 6.007, 16.829], [4.509, 3.936, 19.917], [7.697, 6.83, 17.148], [9.907, 8.72, 24.592], [5.734, 3.685, 21.632], [1.853, 1.641, 24.254], [3.034, 1.6, 22.591], [5.949, 1.853, 16.45], [5.154, 9.348, 19.907], [3.394, 5.219, 18.964], [4.082, 3.418, 22.744], [8.64, 1.457, 22.743], [0.635, 0.196, 20.609], [1.769, 7.0, 18.785], [6.764, 4.792, 23.488], [5.975, 0.045, 21.635], [7.329, 4.836, 17.141], [9.72, 7.07, 22.707], [7.166, 7.783, 24.519], [5.891, 6.656, 23.567], [2.28, 10.36, 19.068], [9.834, 10.211, 22.453], [1.458, 3.592, 22.454], [1.934, 8.688, 24.408], [6.79, 2.12, 22.398], [2.417, 4.27, 14.375], [0.58, 6.962, 24.168], [1.677, 6.852, 22.469], [9.594, 3.665, 14.79], [6.042, 7.454, 20.572], [5.006, 5.781, 21.735], [1.846, 5.067, 24.477], [0.65, 3.555, 20.35], [1.9, 3.594, 18.606], [6.706, 7.777, 15.723], [2.722, 3.438, 16.233], [7.486, 8.969, 21.088], [8.673, 5.28, 22.709], [7.345, 7.397, 18.993], [7.717, 2.488, 19.136], [5.884, 5.02, 13.544], [0.863, 6.947, 20.631], [2.977, 5.212, 22.768], [0.465, 3.424, 24.148], [7.576, 0.798, 20.102], [8.336, 8.579, 23.114], [9.849, 1.459, 24.436], [1.271, 0.545, 17.362], [7.343, 3.912, 20.409], [3.095, 1.575, 17.035], [7.333, 10.373, 23.112], [3.489, 8.622, 19.013], [9.87, 5.25, 24.489], [7.872, 2.28, 16.889], [5.35, 8.428, 22.33], [7.387, 6.768, 22.055], [2.709, 8.241, 20.885], [3.895, 6.803, 23.829], [4.261, 0.06, 23.016], [5.79, 1.985, 18.366], [10.408, 8.7, 20.206], [9.074, 4.053, 16.84], [4.728, 1.579, 21.047], [2.22, 5.193, 20.692], [0.641, 10.309, 24.042], [5.118, 8.668, 13.061], [8.301, 9.518, 15.216], [9.771, 8.405, 14.013], [3.696, 1.99, 19.199], [9.982, 4.563, 12.683], [8.118, 1.405, 12.451], [4.742, 8.656, 15.374], [8.504, 9.401, 19.228], [1.783, 5.826, 16.172], [0.818, 6.258, 13.668], [3.465, 8.618, 17.042], [9.986, 1.871, 21.011], [7.131, 10.252, 13.439], [8.951, 8.552, 17.149], [9.14, 1.047, 14.54], [9.588, 3.412, 18.678], [10.259, 0.454, 18.703], [4.827, 6.616, 12.417], [4.589, 6.845, 19.157], [0.681, 7.564, 16.914]]}, "structure_after_r2SCAN": {"cell_angstrom": [10.5, 10.5, 30.0], "elements": "O O Si Si Si O O O Si O O Si O O Si O Si O Si Si O O O O O Si O Si O O O O Si O Si Si O O Si O O O O Si O O O O O O Si O O Si O O O O O O Si O Si O Si Si O O O Si Si O O O O O O O Hf O O Hf O Hf O Hf Hf O Hf O Hf Hf O O Hf O O O Hf O O O O O O Hf O O Hf O O Hf O O Hf O Hf O Hf O Hf Hf Hf O Hf O Hf O O O Hf O O O O O O O O O Hf O O Hf O Y O Y Gd Y Y Gd O O O O O O O O O Y O Y", "tags": "11100011100110011011101000011110000000100010011110101111001111101011100022111121112122111221121122212221122111211111211112212211121212112211111211111111111111111111", "positions_angstrom": [[6.033, 0.394, 11.251], [9.374, 0.75, 10.942], [-0.176, 7.643, 12.846], [5.177, 0.056, 7.146], [10.236, 8.836, 7.532], [8.065, 0.122, 8.845], [0.971, 3.825, 11.224], [2.116, 9.227, 9.774], [4.285, 2.212, 13.458], [1.141, 4.42, 7.926], [4.697, 5.555, 5.966], [1.516, 2.476, 11.881], [4.467, 0.59, 13.514], [2.021, 5.082, 5.561], [1.091, 3.98, 6.359], [3.217, 7.062, 14.286], [5.578, 10.166, 12.705], [6.965, 6.523, 7.109], [9.068, 10.031, 9.97], [4.77, 4.079, 9.6], [1.248, 6.556, 9.648], [5.476, 10.496, 8.709], [8.211, 6.719, 9.529], [4.266, 1.364, 6.747], [8.49, 2.088, 7.116], [3.159, 6.142, 6.091], [2.283, 10.496, 5.776], [5.122, 0.904, 9.974], [0.27, 2.552, 15.953], [1.375, 1.206, 10.879], [3.192, 7.199, 11.157], [9.384, 10.019, 6.736], [2.674, 8.983, 6.289], [4.204, 9.258, 6.867], [2.622, 1.268, 6.759], [8.585, 3.684, 6.773], [8.774, 4.814, 7.953], [2.877, 6.382, 7.679], [2.243, 0.331, 9.826], [6.706, 0.15, 6.54], [2.934, 7.616, 5.408], [1.292, 8.655, 7.121], [0.764, 8.291, 11.715], [8.154, 0.487, 7.267], [1.854, 2.555, 6.181], [8.314, 8.956, 10.909], [3.209, 4.502, 9.486], [3.024, 2.53, 12.508], [5.355, 4.626, 11.025], [9.471, 7.399, 7.339], [2.012, 6.02, 14.481], [7.084, 4.106, 6.182], [7.845, 3.713, 11.886], [10.016, 2.437, 14.516], [5.173, 2.483, 9.64], [6.53, 7.13, 11.506], [10.009, 3.853, 5.926], [5.543, 4.683, 8.329], [5.987, 10.726, 16.084], [9.16, 6.768, 11.991], [7.955, 7.391, 10.968], [5.717, 2.633, 12.731], [1.87, 7.815, 10.571], [2.164, 1.002, 8.319], [6.311, 4.135, 12.3], [2.068, 5.464, 8.742], [0.443, 2.346, 13.17], [3.685, 0.539, 10.508], [3.735, 4.626, 17.066], [8.352, 6.4, 7.972], [6.032, 5.204, 6.856], [10.206, 9.215, 9.113], [8.792, 3.764, 22.644], [1.286, 10.625, 22.025], [1.526, 2.224, 20.418], [4.311, 2.744, 14.982], [0.131, 10.032, 16.012], [9.656, 5.677, 20.591], [2.729, 9.025, 22.474], [9.237, 6.244, 16.506], [4.081, 4.319, 19.695], [7.348, 7.01, 16.981], [9.371, 9.108, 24.289], [5.257, 4.066, 21.439], [1.317, 2.03, 23.95], [2.498, 1.988, 22.287], [5.84, 2.125, 16.336], [4.616, 9.743, 19.586], [2.98, 5.566, 18.707], [3.546, 3.807, 22.44], [8.103, 1.846, 22.44], [0.092, 0.601, 20.348], [1.278, 7.413, 18.48], [6.227, 5.181, 23.185], [5.445, 0.411, 21.377], [7.069, 4.998, 16.996], [9.183, 7.458, 22.403], [6.629, 8.172, 24.215], [5.354, 7.045, 23.264], [1.694, 10.648, 18.866], [9.297, 10.6, 22.149], [0.922, 3.98, 22.151], [1.398, 9.076, 24.104], [6.237, 2.515, 22.244], [2.286, 4.444, 14.239], [0.043, 7.351, 23.864], [1.14, 7.24, 22.165], [9.312, 3.922, 14.48], [5.498, 7.828, 20.29], [4.481, 6.185, 21.442], [1.309, 5.456, 24.173], [0.233, 3.973, 20.064], [1.528, 4.001, 18.287], [6.358, 7.958, 15.6], [2.335, 3.73, 16.166], [6.919, 9.326, 20.803], [8.136, 5.668, 22.405], [6.839, 7.668, 18.763], [7.488, 2.871, 19.048], [6.038, 5.137, 13.474], [0.365, 7.35, 20.324], [2.44, 5.601, 22.465], [-0.071, 3.813, 23.845], [7.145, 1.209, 20.056], [7.799, 8.968, 22.81], [9.313, 1.848, 24.132], [0.766, 0.863, 17.19], [6.961, 4.27, 20.287], [2.592, 1.851, 16.869], [6.796, 10.762, 22.808], [2.946, 8.986, 18.725], [9.333, 5.639, 24.185], [7.737, 2.498, 16.714], [4.813, 8.816, 22.027], [6.848, 7.158, 21.771], [2.229, 8.587, 20.597], [3.359, 7.192, 23.525], [3.724, 0.449, 22.712], [5.557, 2.39, 18.207], [9.897, 9.101, 19.98], [8.838, 4.299, 16.596], [4.228, 1.957, 20.81], [1.751, 5.578, 20.385], [0.105, 10.698, 23.738], [4.909, 8.777, 13.017], [8.253, 9.786, 15.178], [9.683, 8.46, 14.037], [3.361, 2.38, 18.941], [9.889, 4.64, 12.387], [7.954, 1.44, 12.27], [4.482, 8.992, 15.305], [7.973, 9.745, 18.972], [1.462, 5.967, 16.014], [0.681, 6.352, 13.47], [2.877, 9.071, 16.73], [9.464, 2.324, 20.687], [7.02, 10.29, 13.396], [8.62, 8.674, 17.042], [8.913, 1.294, 14.305], [9.295, 3.825, 18.484], [9.71, 0.874, 18.461], [4.712, 6.678, 12.525], [4.076, 7.247, 18.836], [0.293, 7.847, 16.533]]}, "run_times": ["melt and quench of 2 cells with the learned potential PET-MAD, 64 runs (164 atoms): 2,762 to 4,802 s each on 4 vCPUs (AMD EPYC, Intel Xeon).", "r²SCAN relaxation in VASP, 128 runs (164 atoms): 996 to 7,577 s each on 16 vCPUs (AMD EPYC, Intel Xeon).", "HSE06 single point in VASP, 4 runs (164 atoms): 1,537 to 2,194 s each on 16 vCPUs (AMD EPYC, Intel Xeon)."]}